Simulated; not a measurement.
{"formula": "Sr3CaS4", "space_group": "Cmmm", "property": "refractive index and optical absorption", "method": {"name": "r²SCAN+rVV10 by independent particles, moved to HSE06's gap, without excitons, local fields, phonons or spin–orbit coupling", "program": "dft", "known_error": "In our tests on 54 crystals with direct gaps over 1.2 eV, it missed the refractive index measured below the gap by 3% on average, while Abbe numbers were about a quarter too high, and absorption near the edge was often only half the measured."}, "notes": ["The onsets share the error of HSE06's gap. In our tests on 150 semiconductors to which it gave 1 to 4 eV, HSE06 missed the measured gap by 0.3 eV on average, and was up to about 1 eV too narrow in ionic ones.", "The remaining notes are on the crystal's structure and ground state.", "The gap in r²SCAN+rVV10 is typically 20 to 30% too narrow, by our tests."], "values": {"refractive_index_at_long_wavelengths": 2.09, "electronic_permittivity": 4.38, "refractive_index_at_589_nm": 2.17, "birefringence_at_long_wavelengths": 0.001, "birefringence_at_589_nm": 0.001, "abbe_number": 19, "onset_of_direct_absorption_at_1_per_μm_eV": 3.93, "onset_above_band_gap_eV": 0.52, "onset_of_direct_absorption_at_10_per_μm_eV": 4.11, "direct_absorption_at_589_nm_per_μm": 0, "efficiency_of_an_ideal_solar_cell_0.5_μm_thick_by_direct_absorption_percent": 0.1}, "structure": {"cell": {"a": 8.396, "b": 11.869, "c": 4.196}, "sites": [["Sr", "2a", 0, 0, 0], ["Sr", "4f", 0.25, 0.25, 0.5], ["Ca", "2b", 0.5, 0, 0], ["S", "4h", 0.2587, 0, 0.5], ["S", "4i", 0, 0.2545, 0]], "relaxed_in": "r²SCAN+rVV10", "starting_structure": "a calculated one from the Materials Project"}, "ground_state": {"method": "r²SCAN+rVV10", "program": "dft", "energy_above_hull_meV_per_atom": 14, "magnetic_order": "none"}, "notes_on_the_results": {"notes": ["Every transition is moved up by 0.61 eV, which makes the least direct gap 3.42 eV, as in HSE06. That is also its band gap, to within 0.02 eV.", "The transition across r²SCAN+rVV10's least direct gap, at Γ, is weak: its Kane energy 2|p|²/m is 0.03 eV, as a mean over polarisations (0.03 along a, 0.00 along b and 0.06 along c). That is summed over the 3 transitions within about 0.03 eV of the lowest. The first transition at that point whose mean Kane energy is 1 eV or more lies 0.57 eV higher.", "Direct absorption that is under 1 per μm, but can still matter in a thick piece, begins at the least direct gap of 3.42 eV.", "The polarisations' onsets lie close together: their spread, from where one reaches 1 per μm to where all do, is 0.05 eV.", "Up to 10 eV, the mean ε₂, smoothed, has peaks of 6.5 at 7.3 eV and 6.3 at 8.0 eV."]}, "run_times": {"this_property": ["HSE06 single point with band energies (8 atoms, 54 k-points, bands at 1 k-point): 15 s on 16 vCPUs (Intel Xeon).", "r²SCAN+rVV10 single point with independent-particle optics, 2 runs (8 atoms, 105 k-points): 14 s (1 k-point for the optics, 37 empty bands) and 3.6 min (59 empty bands) on 4 vCPUs (AMD EPYC).", "Together these used 19 vCPU-minutes."]}}